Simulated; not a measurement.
{"formula": "CuFeAlO4", "space_group": "P2_1", "property": "effective masses", "method": {"name": "r²SCAN+U without spin–orbit coupling or phonons, as the bare bands' conductivity masses, averaged over each edge's carriers at 300 K", "program": "The DFT code and BoltzTraP2 26.3.1"}, "notes": ["A carrier's mass is the harmonic mean over directions.", "The distance to the next band is the least at one k-point, among the states within 0.1 eV of the edge.", "The moments are held in their order, which a real crystal may have lost at 300 K. Another order, even of nearly the same energy, can halve or double a heavy mass.", "Values are capped at 50 mₑ. A heavier mass is only rough, and the interpolation's noise can make it far too light.", "These masses can depend strongly on the U, and with the same U two codes differed by a quarter in one of our tests. Real carriers in such a crystal may hop as small polarons, which are left out.", "The remaining notes are on the crystal's structure and ground state.", "r²SCAN binds monovalent Cu in oxides too weakly against divalent Cu and the metal, by about 0.1 eV for each Cu atom in our test against measurement. So it makes Cu₂O unstable against CuO and Cu, though the real one is stable.", "r²SCAN+U can choose the wrong magnetic order, or give one to a crystal that really has none."], "caution": "Some of these results are doubtful; see the notes after them.", "values": {"electron_mass_mₑ": 6.9, "electron_masses_by_direction_mₑ": {"along c": 2.7, "along b": 28, "along a": 36}, "electron_density_of_states_mass_mₑ": 8.5, "effective_density_of_conduction_states_at_300_K_per_cm3": 6.3e+20, "distance_to_the_next_conduction_band_of_its_spin_eV": 0.0, "hole_mass_mₑ": 32, "hole_masses_by_direction_mₑ": {"along b": 16, "along c": 34, "normal to the bc plane": "over 50"}, "hole_density_of_states_mass_mₑ": 23, "effective_density_of_valence_states_at_300_K_per_cm3": 2.8e+21, "distance_to_the_next_valence_band_of_its_spin_eV": 0.0}, "structure": {"cell": {"a": 5.733, "b": 8.369, "c": 5.788, "beta": 91.06}, "sites": [["Cu", "2a", 0.0025, 0, 0.2526], ["Cu", "2a", 0.2484, 0.7437, 0.5017], ["Fe", "2a", 0.2467, 0.1199, 0.7528], ["Fe", "2a", 0.2586, 0.3771, 0.2437], ["Al", "2a", 0.2495, 0.7489, 0.0012], ["Al", "2a", 0.497, 0.4966, 0.7495], ["O", "2a", 0.0141, 0.762, 0.7784], ["O", "2a", 0.0346, 0.7332, 0.2433], ["O", "2a", 0.258, 0.4944, 0.5249], ["O", "2a", 0.2634, 0.5183, 0.9782], ["O", "2a", 0.2626, 0.9816, 0.0208], ["O", "2a", 0.2678, 0.0008, 0.4738], ["O", "2a", 0.4763, 0.7324, 0.7571], ["O", "2a", 0.4979, 0.7667, 0.2231]], "relaxed_in": "r²SCAN+U (U = 2.5 eV on Fe)", "starting_structure": "a calculated one from the Open Quantum Materials Database"}, "ground_state": {"method": "r²SCAN+U", "program": "dft", "energy_above_hull_meV_per_atom": 53, "magnetic_order": "antiferromagnetic"}, "notes_on_the_results": {"notes": ["Holes: 16.0 mₑ along b, 33.9 along c and 730 normal to the bc plane, with a harmonic mean of 32.1. Their density-of-states mass, with all bands and valleys, is 22.9 mₑ. Two bands of one spin meet at the edge.", "The gap of these bands, 0.89 eV, is well under HSE06's, 3.23, but HSE06 can overstate the gaps of such compounds, so either may be the nearer.", "The magnetic cell is twice as large as the crystal's primitive cell. That folds the bands, so the next band can be the same one, brought from another wavevector.", "The remaining notes are on the crystal's structure and ground state.", "The crystal's relaxation began in space group P4_122 with 28 atoms in the primitive cell, and didn't keep that symmetry.", "The crystal has moments on Cu, which has no U, and in our tests on such compounds the gap in r²SCAN+U was typically a third of HSE06's."], "on_the_method": {"known_error": "We have no test on magnets or on bands as narrow as its electrons' and holes', whose masses depend strongly on the functional and the U, and whose real carriers often hop as small polarons."}}, "run_times": {"this_property": ["r²SCAN+U single point with band energies, 7 runs (56 atoms, 96 k-points, spin-polarised): from 1.7 min (bands at 1 k-point) to 7.4 min (bands at 160 k-points) on 16 vCPUs (AMD EPYC), summing to 39 min.", "BoltzTraP2, band interpolation and Boltzmann transport (56 atoms, 20 bands, 179 irreducible k-points): 5 s on 4 vCPUs (AMD EPYC).", "Together these used 10 vCPU-hours."]}}